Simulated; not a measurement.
{"formula": "La3Ga4Ge4", "space_group": "P2/m", "property": "orbital make-up of the electronic states", "method": {"name": "r²SCAN, with Löwdin's projections of the states", "program": "our DFT code", "known_error": "In our tests on 61 crystals, our DFT code and VASP agreed within 0.05 eV on a centre and 1 point on a share nine times in ten, but another choice of orbitals often changes a share by 10 to 60% of itself, and typically moves a centre by 0.1 eV, or by 0.3 for an early metal's d and 0.7 for a metal's p."}, "notes": ["Our DFT code projects the states on free atoms' orbitals, made orthogonal by Löwdin's method, and our own script averages over energy, so counts and shares are approximate.", "A shell's centre is the mean energy of the middle 80% of its filled states, over all its element's atoms, and its marks are the means around their 10% and 90% points. Its count includes its share of the bonds, so a formally empty shell has one too.", "Energies are from the Fermi level, and states are counted down to −12 eV, or −17 for La 5d, Ga 4s, Ga 4p, Ge 4s and Ge 4p. A shell may have gaps between its marks, so its centre is a mean and needn't be a level. Weight in a distant band can pull a mark far out, and the centre too.", "Densities of states are of both spins, and are converged to about 5%, except beside narrow peaks and in dips. Those at the Fermi level are averaged over about 0.1 eV, so beside a steep edge they take in its tail.", "The rest of the states lies in shells that aren't named, such as most elements' outer s, or in no orbital, as between the atoms. Most metals' empty p shells aren't projected on, so their neighbours' counts and shares take in part of that weight.", "The d shell of La is wide enough to take in part of the neighbours' states, so its weight in the filled states and at the Fermi level can be too high.", "The f shell of La is empty in the free atom, so its count is mixed in from other states, and its weight in the filled states and at the Fermi level depends much on the projection."], "values": {"filled_shells": {"La 5d": {"electrons_per_atom": 2.1, "centre_eV": -2.51, "lower_mark_eV": -8.0, "upper_mark_eV": -0.6}, "La 4f": {"electrons_per_atom": 0.2, "centre_eV": -1.72, "lower_mark_eV": -5.4, "upper_mark_eV": -0.3}, "Ga 4s": {"electrons_per_atom": 1.0, "centre_eV": -7.02, "lower_mark_eV": -10.1, "upper_mark_eV": -3.2}, "Ga 4p": {"electrons_per_atom": 2.0, "centre_eV": -3.43, "lower_mark_eV": -8.9, "upper_mark_eV": -1.2}, "Ge 4s": {"electrons_per_atom": 1.3, "centre_eV": -8.88, "lower_mark_eV": -10.7, "upper_mark_eV": -4.6}, "Ge 4p": {"electrons_per_atom": 2.8, "centre_eV": -2.94, "lower_mark_eV": -6.9, "upper_mark_eV": -1.0}}, "states_at_the_fermi_level_per_eV_per_atom": 0.14, "mean_states_per_eV_per_atom_in_ranges_from_the_fermi_level": {"−1.5 to 0 eV": 0.37, "−0.3 to 0 eV": 0.13, "0 to 0.3 eV": 0.23, "0 to 1.5 eV": 0.5}, "shares_at_the_fermi_level_percent": {"La 5d": 44, "Ge 4p": 20, "Ga 4p": 17, "La 4f": 11, "Ga 4s": 4, "Ge 4s": 2, "the rest": 3}, "states_at_the_fermi_level_per_eV_per_atom_of_its_element": {"La 5d": 0.23, "La 4f": 0.056, "Ga 4s": 0.015, "Ga 4p": 0.066, "Ge 4s": 0.007, "Ge 4p": 0.079}}, "structure": {"cell": {"a": 4.51, "b": 4.201, "c": 13.787, "beta": 98.53}, "sites": [["La", "1a", 0, 0, 0], ["La", "2n", 0.1412, 0.5, 0.2827], ["Ga", "2m", 0.329, 0, 0.8213], ["Ga", "2n", 0.2686, 0.5, 0.5414], ["Ge", "2m", 0.3569, 0, 0.645], ["Ge", "2n", 0.4751, 0.5, 0.0906]], "relaxed_in": "r²SCAN", "starting_structure": "a calculated one from the Alexandria database"}, "ground_state": {"method": "r²SCAN", "program": "our DFT code", "energy_above_hull_meV_per_atom": 11, "magnetic_order": "none"}, "notes_on_the_results": {"notes": ["Within 1.5 eV of the Fermi level the density of states, per eV and atom and averaged over about 0.1 eV, is highest (0.93) at the upper end of that range. Within 1.5 eV of the Fermi level it is lowest (0.12) at −0.10 eV."]}, "run_times": {"this_property": ["Our DFT code, r²SCAN single point with density of states (11 atoms, 216 k-points, 1,200-point k-mesh for the density of states): 44 s on 16 vCPUs (AMD EPYC)."]}}